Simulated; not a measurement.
{"fragment": "cyclo[CCHCHCHCH]", "formula": "C5H4", "face": "ScSi(010)", "about": "Part of a network of reactions for the thermal atomic layer deposition of ScSi on itself. The slab was cut from the crystal at rev-vdW-DF2's lattice (a = 3.975, b = 9.870, c = 3.658 Å), and is 7.6 Å thick, with its lowest 50% of atoms held and Sc and Si outermost. In rev-vdW-DF2 it had the lowest surface energy of 26 endings of 9 low-index faces that aren't polar, each in its smallest cell, at chemical potentials midway between those of the film's equilibria with its two neighbouring solids. In rev-vdW-DF2's tests of this slab with Cl, CO and an adatom, a finer k-mesh than the energies' moved an energy of adsorption by up to 0.01 eV (0.6%), a wider cell (where the site was the same) by 0.007 eV (0.3%), and more held layers by 0.02 eV (1.1%), where the percentages are of those energies' mean size. Its low work function can bring the program's warning of density in the vacuum, but 7.5 Å more vacuum moved the energies of HN(CH₃)₂, CH₃ and Br by at most 0.001 eV (0.1% of their binding).", "method": "Plane-wave PAW DFT. rev-vdW-DF2 made the structures and vibrations, from starts that learned potentials proposed, and r²SCAN+rVV10, optB88-vdW and RPBE are single points on those structures. optB88-vdW is close kin to rev-vdW-DF2, so their agreement shows little, and RPBE has no dispersion, so it binds large fragments too weakly. A star marks what is adsorbed. Each fragment is alone in its cell on a clean face, where a film that grows is crowded and rough. Energies are electronic, with no zero-point energy unless they say so. The slab is Sc32Si32, with its lowest 32 atoms held, in a cell of 1.16 nm² by 25 Å, with a dipole correction. Its k-mesh is 2×2 shifted for structures and 3×3 for energies, which are extrapolated from a Gaussian smearing of 0.2 eV. Each energy had a search for lower electronic states. rev-vdW-DF2's also tested for a magnet, and the other methods have spin only where it found one. Free molecules and solids were relaxed in rev-vdW-DF2 too, in cells and meshes of their own, and each method has one cutoff for them and the slab. Atoms count as bonded within 1.22 times the sum of their covalent radii plus 0.1 Å, and hollows of different stacking aren't told apart. Wavenumbers are with the slab held still, so by the reduced mass the stretch of a bond to one of its atoms is too low, by up to about half where that atom is much the lighter.", "search": "The learned potential PET-MAD relaxed 112 starts, which were made by docking it at random sites. It then tried 96 changes to the lowest. Another learned potential relaxed 144 more starts. DFT relaxed 4 of the proposed structures.", "known_errors": ["Against 9 binding energies of H, O and small molecules on Ru, Rh and Ir, derived from measurements, the mean absolute error was 0.33 eV (29% of the mean size) in rev-vdW-DF2, 0.49 (43%) in r²SCAN+rVV10, 0.33 (29%) in optB88-vdW and 0.29 (25%) in RPBE. In rev-vdW-DF2, all of them were too strong. RPBE's error is mostly that of NH₃ and two alkanes, which it binds too weakly or not at all. In rev-vdW-DF2, 7 differences between them of over 0.2 eV (0.61 on average) were 25% off, and 100% had the right sign. So rev-vdW-DF2 missed our pass mark (0.2 eV and 25%, with differences under 50% off and 85% right in sign). Trends between faces are barely tested. No measured case had a halogen, a precursor or a large ligand, or was on Mo or a compound.", "A random 75 early fragments were searched again, about three times as hard and from another seed. In rev-vdW-DF2 that found a state over 0.1 eV lower (3% of a mean formation energy) in 6 of them, by at most 0.8 eV. The larger ones among them had had about 50 to 65 starts on PET-MAD, where later ones have 112."], "formation_energy_eV": {"reaction": "5 CH4(g) → cyclo[CCHCHCHCH]* + 8 H2(g)", "rev-vdW-DF2": 4.79, "r²SCAN+rVV10": 5.5, "optB88-vdW": 4.66, "RPBE": 6.09, "range": "1.43 eV, 27% of their mean size (0.84 eV without RPBE)", "signs": "agree"}, "in_rev-vdW-DF2": {"bonded": "C to 2 Sc; C to 1 Sc (×4)", "bonds_to_the_slab_Å": {"C1–Sc(s)": [2.33, 2.41], "C2–Sc(s)": [2.47], "C4–Sc(s)": [2.56], "C6–Sc(s)": [2.56], "C8–Sc(s)": [2.47]}, "own_bonds_Å": {"C1–C2": 1.45, "C2–H3": 1.09, "C2–C4": 1.42, "C4–H5": 1.09, "C4–C6": 1.42, "C6–H7": 1.09, "C1–C8": 1.45, "C6–C8": 1.42, "C8–H9": 1.09}, "bader_charge_e": -1.27, "bader_charges_e": {"C1": -0.55, "C2": -0.17, "H3": -0.03, "C4": -0.17, "H5": 0.01, "C6": -0.17, "H7": 0.01, "C8": -0.17, "H9": -0.03}, "work_function_eV": {"clean": 2.93, "with_it": 3.58}, "d_band_centre_of_the_bonded_atoms_when_clean_eV": 1.38, "largest_move_of_a_slab_atom_Å": 0.4, "wavenumbers_cm-1": "90 111 140 211 278 305 593 633 749 756 814 824 833 840 1006 1017 1046 1100 1128 1250 1327 1386 1395 3068 3069 3102 3117", "poses_and_their_eV_above_it_on_the_structures_mesh": [["C to 2 Sc; C to 1 Sc (×4)", 0.0], ["C to 2 Sc; C to 1 Sc (×4)", 0.11], ["C to 1 Sc (×4)", 0.3], ["C to 1 Sc (×3)", 0.3]], "structure_Å": "C1 0.00 0.00 2.00; C2 -1.39 0.15 2.36; H3 -1.95 1.08 2.29; C4 -1.95 -1.07 2.82; H5 -2.97 -1.24 3.14; C6 -0.90 -2.03 2.82; H7 -0.98 -3.07 3.14; C8 0.27 -1.37 2.36; H9 1.24 -1.85 2.29; Sc(s) 1.07 1.16 0.28; Sc(s) -1.22 -1.32 0.38"}, "run_times": ["a search for a fragment's poses with the learned potential PET-MAD (73 atoms): 521 s on 16 vCPUs (AMD EPYC).", "relaxations with a learned potential, and not DFT (73 atoms): 14 s on one shared H100.", "rev-vdW-DF2 relaxation of a slab, 5 runs (64 to 73 atoms): 60 to 97 s each on 16 vCPUs (AMD EPYC, Intel Xeon).", "rev-vdW-DF2 single point on a slab, with a search for lower electronic states, 3 runs (64 to 73 atoms): 26 to 1,144 s each on 16 vCPUs (AMD EPYC, Intel Xeon).", "r²SCAN+rVV10 single point on a slab, with a search for lower electronic states, 2 runs (64 to 73 atoms): 99 to 133 s each on 16 vCPUs (AMD EPYC).", "optB88-vdW single point on a slab, with a search for lower electronic states, 2 runs (64 to 73 atoms): 34 to 61 s each on 16 vCPUs (AMD EPYC, Intel Xeon).", "RPBE single point on a slab, with a search for lower electronic states, 2 runs (64 to 73 atoms): 48 to 65 s each on 16 vCPUs (Intel Xeon).", "rev-vdW-DF2 force constants of an adsorbate by finite differences in the DFT code, 2 runs (73 atoms): 346 to 882 s each on 16 vCPUs (AMD EPYC, Intel Xeon)."]}